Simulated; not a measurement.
{"formula": "BaMo2F8", "space_group": "Immm", "property": "electronic permittivity and Born charges", "method": {"name": "HSE06 perturbation theory, with the ions held, on the structure from r²SCAN+U (U = 2.7 eV on Mo), in its magnetic order and averaged over that order's domains", "program": "dft", "known_error": "In our tests of HSE06 on 15 magnetic insulators, beside four in which it gave no value or didn't finish, the electronic permittivity was typically 6% from the measured one, and no crystal's mean error was much over 10%, except in two compounds of Eu, whose values were 20 and 51% too high, but no tested crystal had a moment on a 4d or 5d metal."}, "notes": ["The indices and the reflectance, at normal incidence, hold well below the gap and above the vibrations, and the polarisability is by Clausius and Mossotti's relation. A single permittivity is a mean over directions, and the single index and the reflectance follow from the mean electronic permittivity. The principal indices are listed lowest first, and the birefringence is their spread.", "Tensors have x along a and y in the plane of a and b, and a Born tensor is that of the atom at its site's listed position, with a row for each direction of the field. An element's sites are numbered in the structure's order.", "The structure's stability wasn't tested in HSE06.", "The remaining notes are on the crystal's structure and ground state.", "The gap in r²SCAN+U may be too narrow, but a U on Mo or W can also open a gap in a crystal that is really a metal.", "r²SCAN+U can choose the wrong magnetic order, or give one to a crystal that really has none."], "caution": "The crystal's structure or ground state is in some doubt; see the notes after the results.", "values": {"electronic_permittivity": 2.56, "refractive_index": 1.6, "principal_refractive_indices": [1.525, 1.636, 1.636], "birefringence": 0.111, "reflectance_below_the_gap": 0.053, "electronic_polarisability_Å3_per_formula_unit": 13.2, "electronic_permittivity_tensor": [[2.68, 0, 0], [0, 2.33, 0], [0, 0, 2.68]], "born_charges_e": [{"site": "Ba", "mean": 2.68, "tensor": [[2.8, 0, 0], [0, 2.44, 0], [0, 0, 2.79]]}, {"site": "Mo", "mean": 3.39, "tensor": [[3.57, 0, 0], [0, 2.62, 0], [0, 0, 3.98]]}, {"site": "F1", "mean": -1.2, "tensor": [[-0.44, 0, 0], [0, -1.3, 0], [0, 0, -1.86]]}, {"site": "F2", "mean": -1.27, "tensor": [[-2.7, 0, 0], [0, -0.46, 0], [0, 0, -0.65]]}, {"site": "F3", "mean": -1.13, "tensor": [[-0.92, 0, 0], [0, -1.04, 0.38], [0, 0.35, -1.44]]}]}, "structure": {"cell": {"a": 4.125, "b": 8.226, "c": 9.511}, "sites": [["Ba", "2a", 0, 0, 0], ["Mo", "4j", 0.5, 0, 0.3227], ["F", "4g", 0, 0.3431, 0], ["F", "4i", 0, 0, 0.3099], ["F", "8l", 0, 0.3472, 0.3434]], "relaxed_in": "r²SCAN+U (U = 2.7 eV on Mo)", "starting_structure": "a calculated one from the Alexandria database"}, "ground_state": {"method": "r²SCAN+U", "program": "dft", "energy_above_hull_meV_per_atom": 43, "magnetic_order": "antiferromagnetic"}, "notes_on_the_results": {"notes": ["The remaining notes are on the crystal's structure and ground state.", "The crystal's relaxation began in space group C2/m with 11 atoms in the primitive cell, and ended within 0.03 Å of the higher symmetry of space group Immm.", "A U works against bonds between atoms of Mo or W, and favours moments in their place. In this crystal, atoms of Mo or W have moments, and their polyhedra share edges or faces. Not all such neighbours really bond. But if these do, their moments, their couplings and the gap may be false, and a form with shorter bonds may be more stable."]}, "run_times": {"this_property": ["HSE06 single point (22 atoms, 12 k-points, spin-polarised): 41 s on 16 vCPUs (Intel Xeon).", "HSE06 DFPT permittivity and Born charges with their ground state (22 atoms, 12 k-points, further k-points of its own for the field's response, spin-polarised): 4.8 min on 32 vCPUs (Intel Xeon).", "Together these used 2.7 vCPU-hours."]}}